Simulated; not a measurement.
{"title": "Selective deposition: binding and first reactions of BuCHCH₂ [1-hexene] on amorphous HfO₂ with 6.7 OH per nm²", "notation": "A star marks what is bound to the surface. ·H marks a molecule or ligand that has taken up a hydrogen.", "series": [{"series": "Selective deposition: BuCHCH₂ [1-hexene] on each surface", "what_changes": "the surface"}, {"series": "Selective deposition: each inhibitor on amorphous HfO₂ with 6.7 OH per nm²", "what_changes": "the inhibitor"}], "method": {"slab": "The slab was cut from a glass that the learned potential PET-MAD-S 1.6 quenched from the melt, and that r²SCAN+rVV10 relaxed to zero stress. Its lower part is held, and carries three split water molecules. That potential placed the water, and annealed the slab, and r²SCAN+rVV10 then chose among several forms. For this record DFT relaxed all but the 49 held atoms of the slab's 105 (Hf₂₈H₁₄O₆₃), in a periodic cell of 11.05 by 10.82 Å at 92° (1.19 nm²) that is 35 Å high.", "dft": "Plane-wave PAW DFT, with a cutoff of 540 eV (around which the plane waves fade out), the Γ point alone, Gaussian smearing of 0.01 eV and a dipole correction. Each gas is one molecule in a box, at the same cutoff. Structures were converged on r²SCAN+rVV10's own forces, to 0.03 eV/Å unless a doubt says otherwise, by our optimiser, in which a learned potential only chooses the next point. Each energy is then a single point with a search for lower electronic states, magnetic ones included. The values in HSE06-D3(BJ), optB88-vdW, rev-vdW-DF2 and ωB97M-V are such single points on r²SCAN+rVV10's structures, and not those methods' own minima or saddles.", "search_for_poses": "Poses of the whole molecule were proposed by the learned potential PET-MAD-S 1.6.0 and another learned potential, from 240 starts and by brief heating. DFT relaxed 6 of the lowest. The bound state is the lowest that stayed whole, of those and of the reactions' own starts, and a lower one may exist.", "search_for_reactions": "The sorts of reaction were chosen by rule, from the molecule's groups and the face's sites. Each was searched with the potential PET-MAD (PET-MAD-S 1.6, learned from r²SCAN without spin), with D3(BJ) added, from many docked starts at a few sites of each kind and from the lowest poses, by climbing from half-made bonds and by driving them. A second search with a learned potential proposed further paths. DFT followed the likeliest paths of the likeliest sorts, going by their tops and by how firmly their products are held. A product is its own path's, and a lower one may lie at another site. A saddle has a negative curvature in DFT, and was followed down on both sides. No barrier was searched for between the gas, the bound state and a path's own start. A lower path, or another reaction altogether, may exist.", "warnings": "The optimiser's points go through the program's interface for dynamics, which can warn of a trajectory's energy whenever the search jumps to an unrelated structure. A real change of electronic state at a given structure shows against its single point, and is then listed as a doubt.", "states": "All of these are r²SCAN+rVV10's, unless a key names another method. An atom's number is its place in the cell, and a bonded neighbour is any atom within about 1.3 times the sum of the covalent radii, which at a saddle can be a mere contact. Energies count from the surface before the step, with any arriving gas far away. An imaginary wavenumber is from DFT's curvature along a direction that the optimiser's model gave, so its size is a lower limit. A slab's gap and edges are those of the whole thin slab at its k-points, surface states and underside included, so they aren't the material's own. Where a molecule has no bound empty level, its LUMO is a state of its box. The dipole is the whole cell's, and is positive where its positive end is on top. Lists of vibrations hold the other atoms still, and so can give a smaller imaginary one. Positions are those of the molecule and the atoms that hold it, with the vacuum along +z."}, "known_errors": ["This method's transition states missed our check against measurements: r²SCAN+rVV10 put 18 of 19, mostly of small molecules on silicon and metals, lower against the gas than experiments do, and was off by 0.38 eV on average (76% of their mean size, or 3.7 decades in a rate at 250 °C), and rev-vdW-DF2 by 0.30 eV (59%). A second check judged r²SCAN+rVV10's mean errors by pass marks that we fixed beforehand. Its measurements are mostly of small molecules, and its desorptions mostly of weakly bound ones, near 200 K. The 55 free-energy barriers to desorption from metals were 22% off, mostly too high, which passes, but is no better than guessing one value for all (rev-vdW-DF2 was 30% off, mostly too low, and misses). Without Au and Ag r²SCAN+rVV10's error is 32%, which would miss. The 31 on bare oxides and graphite were 18% off, which passes (rev-vdW-DF2 was 29% off, and misses). The 20 prefactors of desorption were 1.5 decades off, mostly too high, which only just passes, but is no better than guessing one value for all. The 16 free-energy barriers to a first reaction on metals were 26% off, mostly too low, which misses (rev-vdW-DF2 was 26% off, mostly too low, and misses). The 14 free-energy barriers to a layer's decomposition on metals were 51% off, mostly too high, which misses, and is no better than guessing one value for all (rev-vdW-DF2 was 50% off, and misses). The worst was four times too high, in a perfect layer that left its fragments no free site, and 3 more layers gave no value. The 10 chances that a precursor reacts at a collision were 4.2 decades off, too high in 8, which misses, and is no better than guessing one value for all (rev-vdW-DF2 was 4.0 decades off, too high in 8, and misses). About half of those references are our estimates from the dose that saturates a face, whereas the calculation is for its best site. The 12 chances that H₂ or CH₄ reacts at a collision with a metal were 1.6 decades off, too high in 12, which passes (rev-vdW-DF2 was 1.0 decades off, too high in 10, and passes). The 43 full layers' densities were 27% off, which misses. On metals the outcome was right for 42 of 43 molecules that react on heating, and 18 of 27 that leave whole, which misses. Another 5 of its slowest cases hadn't ended. No rate was checked for a precursor of Mo, Ru or Hf, on a native oxide, or for any precursor on a layer.", "In r²SCAN+rVV10, 39 bound states moved by 0.02 eV on average (1% of the binding), and by 0.2 eV at most. The tops of 34 fastest reactions moved by 0.11 eV (11% of the barrier): four were lower by 0.1 to 0.5 eV, and three were higher, the worst by 0.8 and 1.2 eV. Once a slower reaction's top fell by 0.5 eV, which made it the fastest. Both searches share their potentials and their rules for sites, so they can miss the same path.", "Outside the rates, energies are electronic ones, extrapolated to no smearing, with no zero-point, thermal or entropy terms and no spin–orbit coupling. They hold for this slab and coverage, and the slab's size wasn't varied for this case.", "The face is one ideal slab, without steps, defects or impurities other than any that its description names, and it carries one such molecule in each cell.", "These are calculated steps on ideal slabs, and no forecast of whether or where a film grows, even where the methods agree. A rule that we built on such steps called 22 of 50 published cases of selective deposition rightly (44%), where always saying “no selectivity” gets 25."], "doubts": ["This is one patch of 1.2 nm² of one glass, whose sites differ from each other and from other patches'."], "binding": {"value": {"quantity": "adsorption energy, which is negative where it binds. With its sign turned it's the barrier to desorption, if none lies in the way of adsorption", "eV": {"r²SCAN+rVV10": -0.88, "HSE06-D3(BJ)": -1.03, "optB88-vdW": -0.96, "rev-vdW-DF2": -0.73, "ωB97M-V": -0.94}, "agreement": "The slab's 5 methods with dispersion agree on the sign, and span 0.30 eV, or 34% of r²SCAN+rVV10's value."}, "relaxed_poses_above_the_lowest_in_r²SCAN+rVV10_eV": "0.00, 0.00, 0.02, 0.02, 0.03, 0.05. These are the relaxations' own energies, before any search for a lower magnetic state.", "held_by": "no bond or hydrogen bond, going by distances", "shortest_distances_Å": {"its H to the face's Hf": 3.04}, "states": {"the surface alone": {"bonded_neighbours_Å": {"Hf60": "O63 2.06, O50 2.10, O53 2.11, O41 2.12, O75 2.13, O76 2.14, O57 2.23", "H99": "O72 0.96"}, "bader_charges_e": {"Hf60": 2.67, "H99": 0.59}, "gap_eV": {"r²SCAN+rVV10": 4.29, "HSE06-D3(BJ)": 5.31}, "band_edges_from_the_vacuum_eV": {"r²SCAN+rVV10": {"highest_filled": -5.69, "lowest_empty": -1.4}, "HSE06-D3(BJ)": {"highest_filled": -6.39, "lowest_empty": -1.07}}, "dipole_e_Å": 0.45}, "the free molecule": {"bonded_neighbours_Å": {"C106": "H112 1.08, H113 1.08, C107 1.33", "H118": "C109 1.10"}, "bader_charges_e": {"C106": -0.05, "H118": -0.03}, "homo_lumo_gap_eV": {"r²SCAN+rVV10": 5.89, "HSE06-D3(BJ)": 6.5}}, "the bound molecule": {"bonded_neighbours_Å": {"Hf60": "O63 2.06, O50 2.10, O53 2.11, O41 2.11, O75 2.13, O76 2.14, O57 2.23", "H99": "O72 0.96", "C106": "H112 1.08, H113 1.09, C107 1.33", "H118": "C109 1.10"}, "bader_charges_e": {"Hf60": 2.67, "H99": 0.59, "C106": -0.09, "H118": -0.03, "sum over the atoms from the gas": 0.01}, "gap_eV": {"r²SCAN+rVV10": 4.3, "HSE06-D3(BJ)": 5.41}, "dipole_e_Å": 0.43}}, "vibrations": {"method": "r²SCAN+rVV10, harmonic, with imaginary wavenumbers written as negative", "moving_atoms": "C6H12", "zero_point_energy_less_the_reactants_eV": 0.03, "wavenumbers_per_cm": [3199, 3103, 3094, 3085, 3082, 3046, 3040, 3020, 3004, 2995, 2991, 2984, 1676, 1502, 1495, 1485, 1477, 1467, 1446, 1409, 1374, 1352, 1327, 1324, 1315, 1254, 1251, 1191, 1120, 1068, 1050, 1040, 1022, 945, 935, 929, 859, 834, 750, 683, 460, 428, 310, 271, 244, 158, 118, 96, 84, 81, 65, 52, 44, 33]}, "positions_Å": "O41 9.96 0.16 12.26; O50 12.03 1.48 12.34; O53 10.97 3.16 14.22; O57 11.80 -0.91 13.73; Hf60 10.79 1.06 13.99; O63 8.86 1.73 14.27; O72 5.07 2.83 17.59; O75 12.61 1.23 15.07; O76 9.93 -0.30 15.40; H99 5.67 2.92 18.34; C106 7.25 3.15 20.05; C107 8.02 3.58 19.06; C108 8.39 2.81 17.84; C109 9.87 2.42 17.78; C110 10.24 1.32 18.78; C111 11.64 0.77 18.54; H112 7.03 3.76 20.92; H113 6.84 2.14 20.04; H114 8.44 4.59 19.12; H115 7.78 1.89 17.80; H116 8.13 3.40 16.95; H117 10.50 3.31 17.94; H118 10.09 2.06 16.77; H119 9.51 0.51 18.69; H120 10.15 1.71 19.80; H121 11.68 0.31 17.55; H122 12.39 1.56 18.58; H123 11.89 0.01 19.28"}, "reactions": [{"sort": "addition of the face's O–H across its C=C bond", "equation": "O–H* + BuCHCH₂ → O–(BuCHCH₂·H)*", "reacting_bonds": {"where_the_path's_search_began": "at an OH bonded to one Hf, with the proton of a neighbour, an OH bonded to two Hf", "bonds_to_form": ["H95–C106", "C107–O103"], "bonds_to_break": ["O94–H95"], "pairs_that_the_search_drew_together": ["H104–O94"], "bonds_free_to_break_or_stay": ["O103–H104"]}, "outcome": "One saddle was found on the path. DFT relaxed another start to a lower form of the product than the path's end, and that gives the reaction energy. No way to it was joined.", "values": [{"quantity": "barrier, from the bound molecule to the highest saddle", "eV": {"r²SCAN+rVV10": 1.68, "HSE06-D3(BJ)": 1.98, "optB88-vdW": 1.72, "rev-vdW-DF2": 1.57, "ωB97M-V": 2.17}, "agreement": "The slab's 5 methods with dispersion span 0.60 eV, or 36% of r²SCAN+rVV10's value."}, {"quantity": "energy of the highest saddle, from the reactants apart", "eV": {"r²SCAN+rVV10": 0.8, "HSE06-D3(BJ)": 0.94, "optB88-vdW": 0.75, "rev-vdW-DF2": 0.84, "ωB97M-V": 1.23}, "agreement": "The slab's 5 methods with dispersion agree on the sign, and span 0.48 eV, or 60% of r²SCAN+rVV10's value."}, {"quantity": "reaction energy with all the products on the surface, from the reactants apart", "eV": {"r²SCAN+rVV10": -0.95, "HSE06-D3(BJ)": -1.01, "optB88-vdW": -0.91, "rev-vdW-DF2": -0.81, "ωB97M-V": -0.9}, "agreement": "The slab's 5 methods with dispersion agree on the sign, and span 0.20 eV, or 21% of r²SCAN+rVV10's value."}], "states": [{"state": "the path's start", "is": "a minimum", "energy_eV": -0.34, "lengths_Å": {"H95–C106": 2.19, "C107–O103": 3.52, "O94–H95": 0.97, "H104–O94": 3.09, "O103–H104": 0.97}, "bonded_neighbours_Å": {"O94": "H95 0.97, Hf84 2.09, Hf55 2.16", "H95": "O94 0.97", "O103": "H104 0.97, Hf55 1.96", "H104": "O103 0.97", "C106": "H112 1.08, H113 1.08, C107 1.33", "C107": "H114 1.09, C106 1.33, C108 1.50"}, "bader_charges_e": {"O94": -1.32, "H95": 0.61, "O103": -1.27, "H104": 0.61, "C106": -0.07, "C107": -0.04, "sum over the atoms from the gas": 0.04}, "gap_eV": {"r²SCAN+rVV10": 4.3, "HSE06-D3(BJ)": 5.27}, "dipole_e_Å": 0.49}, {"state": "the saddle", "is": "a saddle", "energy_eV": 0.8, "lengths_Å": {"H95–C106": 1.29, "C107–O103": 2.05, "O94–H95": 1.3, "H104–O94": 3.25, "O103–H104": 0.99}, "angles_deg": {"O94–H95–C106": 177, "H104–O103–C107": 93}, "imaginary_wavenumber_per_cm": 882, "bonded_neighbours_Å": {"O94": "Hf55 2.04, Hf84 2.04", "H95": "C106 1.29", "O103": "H104 0.99, Hf55 2.06", "H104": "O103 0.99", "C106": "H113 1.09, H112 1.09, H95 1.29, C107 1.40", "C107": "H114 1.08, C106 1.40, C108 1.49"}, "bader_charges_e": {"O94": -1.27, "H95": 0.43, "O103": -1.2, "H104": 0.63, "C106": -0.16, "C107": 0.1, "sum over the atoms from the gas": 0.14}, "gap_eV": {"r²SCAN+rVV10": 3.87, "HSE06-D3(BJ)": 4.89}, "dipole_e_Å": 0.81, "other_bonds_since_the_reactants": "O51–Hf55 parted"}, {"state": "the path's end", "is": "a minimum", "energy_eV": -0.62, "lengths_Å": {"H95–C106": 1.09, "C107–O103": 1.46, "O94–H95": 2.53, "H104–O94": 3.31, "O103–H104": 1.03}, "bonded_neighbours_Å": {"O94": "Hf55 1.95, Hf84 2.00", "H95": "C106 1.09", "O103": "H104 1.03, C107 1.46, Hf55 2.26", "H104": "O103 1.03", "C106": "H95 1.09, H112 1.09, H113 1.09, C107 1.52", "C107": "H114 1.10, O103 1.46, C106 1.52, C108 1.53"}, "bader_charges_e": {"O94": -1.27, "H95": 0.03, "O103": -1.23, "H104": 0.65, "C106": 0.04, "C107": 0.5, "sum over the atoms from the gas": 0.55}, "gap_eV": {"r²SCAN+rVV10": 4.25, "HSE06-D3(BJ)": 5.08}, "dipole_e_Å": 0.81, "other_bonds_since_the_reactants": "O51–Hf55 parted"}, {"state": "the products together on the surface", "bonded_neighbours_Å": {"O94": "H104 0.96, Hf84 2.09, Hf55 2.22", "H95": "C106 1.09", "O103": "C107 1.40, Hf55 1.98", "H104": "O94 0.96", "C106": "H112 1.09, H113 1.09, H95 1.09, C107 1.52", "C107": "H114 1.10, O103 1.40, C106 1.52, C108 1.53"}, "bader_charges_e": {"O94": -1.3, "H95": -0.03, "O103": -1.26, "H104": 0.6, "C106": 0.03, "C107": 0.62}, "gap_eV": {"r²SCAN+rVV10": 4.29, "HSE06-D3(BJ)": 5.3}, "dipole_e_Å": 0.59}], "vibrations_at_its_top": {"method": "r²SCAN+rVV10, harmonic, with imaginary wavenumbers written as negative", "moving_atoms": "C6H14O2", "zero_point_energy_less_the_reactants_eV": -0.02, "wavenumbers_per_cm": [3254, 3163, 3142, 3088, 3084, 3072, 3069, 3052, 3027, 3014, 3009, 2999, 2968, 1533, 1510, 1496, 1490, 1486, 1438, 1429, 1398, 1391, 1383, 1358, 1335, 1325, 1318, 1270, 1264, 1231, 1165, 1152, 1117, 1081, 1071, 1048, 1010, 949, 922, 908, 847, 823, 814, 795, 770, 603, 569, 548, 529, 450, 410, 362, 334, 297, 277, 256, 239, 225, 160, 122, 105, 78, 66, 38, 18, -878]}, "positions_Å": {"the saddle": "Hf55 4.14 4.96 16.87; Hf84 1.95 6.80 15.41; O94 2.86 6.52 17.21; H95 3.18 7.24 18.24; O103 5.21 5.77 18.42; H104 5.99 6.29 18.08; C106 3.55 7.91 19.28; C107 4.68 7.23 19.77; C108 4.67 6.36 20.98; C109 3.38 5.64 21.32; C110 2.90 4.67 20.25; C111 1.68 3.86 20.68; H112 3.72 8.89 18.84; H113 2.64 7.84 19.89; H114 5.65 7.65 19.53; H115 5.50 5.65 20.90; H116 4.93 7.04 21.81; H117 2.58 6.36 21.52; H118 3.53 5.09 22.26; H119 3.72 3.99 19.98; H120 2.66 5.24 19.34; H121 1.90 3.28 21.57; H122 0.84 4.52 20.90; H123 1.37 3.17 19.90", "the products together on the surface": "Hf55 4.20 4.70 16.83; Hf84 1.93 6.80 15.36; O94 2.95 6.50 17.16; H95 3.73 7.36 19.97; O103 4.96 5.42 18.51; H104 3.12 7.04 17.93; C106 4.77 7.13 20.19; C107 5.09 5.67 19.89; C108 4.23 4.70 20.69; C109 2.72 4.88 20.48; C110 1.92 3.61 20.75; C111 0.43 3.81 20.55; H112 5.41 7.79 19.60; H113 4.94 7.36 21.25; H114 6.14 5.50 20.17; H115 4.51 3.68 20.38; H116 4.48 4.78 21.75; H117 2.54 5.20 19.45; H118 2.35 5.69 21.12; H119 2.11 3.27 21.77; H120 2.28 2.83 20.08; H121 0.21 4.14 19.53; H122 -0.13 2.89 20.73; H123 0.03 4.58 21.22"}}], "rates": {"about": "Rates are by transition-state theory, from each named method's energies on r²SCAN+rVV10's structures, with a value for each temperature. The spread is the range of the methods' logarithms. rev-vdW-DF2 and optB88-vdW are close kin, so their agreement shows little. Gases are ideal, with their translation, rigid rotation, symmetry number and spin. Calculated vibrations are r²SCAN+rVV10's harmonic ones, of the whole molecule and of the surface's light atoms that it engages. A small imaginary one counts as real, and any under 50 cm⁻¹ is raised to that. Every site is taken to cover 0.2 nm², to match the calculated one, to ignore its neighbours and to trap each molecule that strikes it while it's empty. Desorption follows from that by detailed balance. “At once” marks a constant over kT/h, about 10¹³ s⁻¹, where this theory fails and no spread is given. A reaction's rate is how fast an unreacted site is converted for good, if that were its only reaction. A product can fall back until its by-product leaves, or until a further step uses it up, which is assumed to take a second. Only the time that a site spends unreacted is counted, so a rate can exceed that step's. The rate includes the wait for a molecule, so it can't exceed the collisions, and methods that all reach that limit may still differ on the barrier. Tunnelling, other conformers and a weakly bound molecule's free gliding are left out, so the spread isn't the whole error. These are single steps on an ideal face, and not rates of growth.", "celsius": [150, 250, 350, 450], "gas_pressure_Pa": 10, "log10_collisions_with_a_site_per_second": [4.4, 4.4, 4.4, 4.3], "the_whole_molecule": {"vibrations": "calculated", "entropy_of_adsorption_J_per_mol_K_at_250_C_and_1_bar": -168, "desorption": {"log10_prefactor_per_second_at_250_C": 16.9, "arrhenius_activation_energy_eV_at_250_C": {"r²SCAN+rVV10": 0.77, "rev-vdW-DF2": 0.62, "optB88-vdW": 0.85, "HSE06-D3(BJ)": 0.92, "ωB97M-V": 0.83}, "log10_rate_constant_per_second": {"r²SCAN+rVV10": [7.8, 9.5, 10.7, 11.5], "rev-vdW-DF2": [9.6, 11.0, 11.9, 12.6], "optB88-vdW": [6.8, 8.7, 10.0, 10.9], "HSE06-D3(BJ)": [5.9, 8.0, 9.4, 10.4], "ωB97M-V": [7.0, 8.9, 10.2, 11.1], "spread": [3.7, 3.0, 2.5, 2.2]}}, "log10_share_of_sites_taken_if_it_did_not_react": {"r²SCAN+rVV10": [-3.3, -5.1, -6.3, -7.2], "rev-vdW-DF2": [-5.1, -6.6, -7.6, -8.3], "optB88-vdW": [-2.3, -4.3, -5.7, -6.6], "HSE06-D3(BJ)": [-1.5, -3.6, -5.1, -6.1], "ωB97M-V": [-2.6, -4.5, -5.8, -6.8], "spread": [3.6, 3.0, 2.5, 2.2]}}, "reactions": [{"equation": "O–H* + BuCHCH₂ → O–(BuCHCH₂·H)*", "note": "By r²SCAN+rVV10 at 450 °C its product mostly falls back, so its rate rests on the assumed further step, and would be higher if that is quicker.", "vibrations": "calculated", "over_its_transition_state_from_the_bound_molecule": {"log10_prefactor_per_second_at_250_C": 10.2, "arrhenius_activation_energy_eV_at_250_C": {"r²SCAN+rVV10": 1.56, "rev-vdW-DF2": 1.46, "optB88-vdW": 1.61, "HSE06-D3(BJ)": 1.87, "ωB97M-V": 2.05}, "log10_rate_constant_per_second": {"r²SCAN+rVV10": [-8.5, -4.9, -2.5, -0.7], "rev-vdW-DF2": [-7.2, -3.9, -1.6, 0.0], "optB88-vdW": [-9.0, -5.3, -2.8, -1.0], "HSE06-D3(BJ)": [-12.0, -7.8, -4.9, -2.8], "ωB97M-V": [-14.3, -9.6, -6.4, -4.1], "spread": [7.1, 5.7, 4.8, 4.1]}}, "log10_reverse_rate_constant_per_second": {"r²SCAN+rVV10": [-7.2, -3.6, -1.1, 0.7], "rev-vdW-DF2": [-6.1, -2.7, -0.3, 1.4], "optB88-vdW": [-6.2, -2.8, -0.4, 1.3], "HSE06-D3(BJ)": [-9.7, -5.6, -2.8, -0.7], "ωB97M-V": [-11.8, -7.2, -4.2, -1.9], "spread": [5.7, 4.5, 3.9, 3.3]}, "log10_rate_of_first_reaching_its_product_per_site_per_second": {"r²SCAN+rVV10": [-11.8, -10.0, -8.8, -7.9], "rev-vdW-DF2": [-12.3, -10.5, -9.2, -8.2], "optB88-vdW": [-11.3, -9.6, -8.5, -7.6], "HSE06-D3(BJ)": [-13.5, -11.4, -10.0, -9.0], "ωB97M-V": [-16.9, -14.1, -12.3, -10.9], "spread": [5.6, 4.5, 3.8, 3.3]}, "log10_rate_per_site_per_second": {"r²SCAN+rVV10": [-11.8, -10.0, -8.9, -8.7], "rev-vdW-DF2": [-12.3, -10.5, -9.4, -9.6], "optB88-vdW": [-11.3, -9.6, -8.6, -9.0], "HSE06-D3(BJ)": [-13.5, -11.4, -10.0, -9.0], "ωB97M-V": [-16.9, -14.1, -12.3, -10.9], "spread": [5.6, 4.5, 3.7, 2.2]}}]}, "run_times": ["placing of the adsorbate's starts, by geometry alone: 4 s on 4 vCPUs (AMD EPYC).", "relaxations with a learned potential, and not DFT, 2 runs (123 atoms): 3 to 55 s each on one shared H100.", "anneals by molecular dynamics, and relaxations with a learned potential, and not DFT, 2 runs (123 atoms): 35 to 46 s each on one shared H100.", "search for poses with the learned potential PET-MAD-S 1.6.0 and D3 (123 atoms): 2,238 s on 16 vCPUs (AMD EPYC).", "r²SCAN+rVV10 relaxation, with the learned potential PET-MAD choosing the steps, 11 runs (105 to 123 atoms): 51 to 173 s each on 16 vCPUs (AMD EPYC, Intel Xeon).", "r²SCAN+rVV10 single point, with a search for lower electronic states, 9 runs (105 to 123 atoms): 91 to 439 s each on 16 vCPUs (AMD EPYC, Intel Xeon).", "r²SCAN+rVV10 relaxation of a molecule in the DFT code, with the learned potential PET-MAD choosing the steps (18 atoms): 27 s on 8 vCPUs (AMD EPYC).", "r²SCAN+rVV10 single point of a molecule in the DFT code, with a search for lower electronic states (18 atoms): 48 s on 8 vCPUs (AMD EPYC).", "search for the step's paths with the learned potential PET-MAD and D3(BJ) (123 atoms): 6,295 s on 16 vCPUs (AMD EPYC).", "first guesses at the step's saddles with the learned potential PET-MAD and D3(BJ) (123 atoms): 444 s on 16 vCPUs (AMD EPYC).", "searches for saddles and their ends with a learned potential, and not DFT, 3 runs (123 atoms): 55 to 304 s each on one shared H100.", "turning groups about their bonds, with no energies: 3 s on 4 vCPUs (AMD EPYC).", "checks of the proposed structures with the learned potential PET-MAD and D3(BJ) (123 atoms): 286 s on 8 vCPUs (AMD EPYC).", "r²SCAN+rVV10 search for saddles and their ends in the DFT code, with the learned potential PET-MAD choosing the steps (123 atoms): 2,566 s on 32 vCPUs (Intel Xeon).", "rev-vdW-DF2 single point, with a search for lower electronic states, 4 runs (105 to 123 atoms): 53 to 1,139 s each on 16 vCPUs (AMD EPYC, Intel Xeon).", "optB88-vdW single point, with a search for lower electronic states, 4 runs (105 to 123 atoms): 46 to 100 s each on 16 vCPUs (AMD EPYC, Intel Xeon).", "HSE06-D3(BJ) single point, with a search for lower electronic states, 3 runs (123 atoms): 541 to 617 s each on 16 vCPUs (AMD EPYC).", "ωB97M-V single point, with a search for lower electronic states, 3 runs (123 atoms): 2,422 to 3,666 s each on 16 vCPUs (Intel Xeon).", "rev-vdW-DF2 single point of a molecule in the DFT code, with a search for lower electronic states (18 atoms): 37 s on 8 vCPUs (Intel Xeon).", "optB88-vdW single point of a molecule in the DFT code, with a search for lower electronic states (18 atoms): 38 s on 8 vCPUs (Intel Xeon).", "HSE06-D3(BJ) single point of a molecule in the DFT code, with a search for lower electronic states (18 atoms): 50 s on 8 vCPUs (Intel Xeon).", "ωB97M-V single point of a molecule in the DFT code, with a search for lower electronic states (18 atoms): 172 s on 8 vCPUs (Intel Xeon).", "HSE06-D3(BJ) single point, with a search for lower electronic states (105 atoms): 24 s on one H200.", "ωB97M-V single point, with a search for lower electronic states (105 atoms): 50 s on one H200.", "rev-vdW-DF2 single points on 3 structures in the DFT code, with a search for lower electronic states (123 atoms): 394 s on 16 vCPUs (Intel Xeon).", "optB88-vdW single points on 3 structures in the DFT code, with a search for lower electronic states (123 atoms): 277 s on 16 vCPUs (AMD EPYC).", "HSE06-D3(BJ) single points on 3 structures in the DFT code, with a search for lower electronic states (123 atoms): 5,082 s on 16 vCPUs (Intel Xeon).", "ωB97M-V single points on 3 structures in the DFT code, with a search for lower electronic states (123 atoms): 7,344 s on 16 vCPUs (Intel Xeon).", "r²SCAN+rVV10 force constants by finite differences in the DFT code, 9 runs (105 to 123 atoms): 515 to 2,627 s each on 16 vCPUs (AMD EPYC, Intel Xeon).", "r²SCAN+rVV10 force constants by finite differences in the DFT code (18 atoms): 1,790 s on 8 vCPUs (Intel Xeon)."]}